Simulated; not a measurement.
{"formula": "Gd(C2O4)Cl·3H2O", "space_group": "P2_1/c", "property": "refractive index and optical absorption", "method": {"name": "r²SCAN+rVV10 by independent particles, moved to HSE06's gap, without excitons, local fields, phonons or spin–orbit coupling", "program": "dft", "known_error": "We have no test on magnets, and in our tests on 54 other crystals with direct gaps over 1.2 eV, it missed the refractive index measured below the gap by 3% on average."}, "notes": ["In a magnet one shift for all transitions is crude, and those within an ion's own shell, which colour many such crystals, are missing. Local fields would lower the index and the absorption most for light polarised perpendicular to its layers. In our tests on four layered semiconductors, that index less the one within the layers was 0.2 to 0.6 too high, so a large birefringence may be half the real one, and a small one many times too small or of the wrong sign. r²SCAN+rVV10 misplaces the f levels of Gd, so the transitions from or to them are unreliable.", "The remaining notes are on the crystal's structure and ground state.", "The gap in r²SCAN+rVV10 is typically 20 to 30% too narrow, by our tests.", "r²SCAN+rVV10 can choose the wrong magnetic order, or give one to a crystal that really has none."], "caution": "The crystal's structure or ground state is in some doubt; see the notes after the results.", "values": {"refractive_index_at_long_wavelengths": 1.65, "electronic_permittivity": 2.71, "refractive_index_at_589_nm": 1.67, "refractive_index_at_589_nm_by_polarisation": {"along b": 1.64, "at 11° from a": 1.67, "at 14° from c": 1.69}, "birefringence_at_long_wavelengths": 0.05, "birefringence_at_589_nm": 0.053, "abbe_number": 52, "onset_of_direct_absorption_at_1_per_μm_eV": 5.2, "onset_above_band_gap_eV": 0.15, "onset_of_direct_absorption_at_10_per_μm_eV": 5.96, "direct_absorption_at_589_nm_per_μm": 0, "efficiency_of_an_ideal_solar_cell_0.5_μm_thick_by_direct_absorption_percent": 0.0}, "structure": {"cell": {"a": 5.807, "b": 15.25, "c": 8.805, "beta": 114.96}, "sites": [["Gd", "4e", 0.193, 0.1072, 0.1726], ["H", "4e", 0.0412, 0.6139, 0.7016], ["H", "4e", 0.1141, 0.6307, 0.1141], ["H", "4e", 0.1607, 0.1646, 0.5013], ["H", "4e", 0.1882, 0.179, 0.8398], ["H", "4e", 0.2354, 0.7343, 0.3542], ["H", "4e", 0.2477, 0.7248, 0.5319], ["C", "4e", 0.3907, 0.5314, 0.4514], ["C", "4e", 0.4081, 0.5391, 0.964], ["O", "4e", 0.0595, 0.1332, 0.3976], ["O", "4e", 0.0799, 0.152, 0.8863], ["O", "4e", 0.1315, 0.721, 0.4134], ["O", "4e", 0.1973, 0.5256, 0.4811], ["O", "4e", 0.2416, 0.5306, 0.8159], ["O", "4e", 0.4195, 0.5825, 0.3506], ["O", "4e", 0.4381, 0.6039, 0.0567], ["Cl", "4e", 0.4386, 0.2267, 0.7244]], "relaxed_in": "r²SCAN+rVV10", "starting_structure": "a calculated one from the Materials Project"}, "ground_state": {"method": "r²SCAN+rVV10", "program": "dft", "energy_above_hull_meV_per_atom": 17, "magnetic_order": "ferromagnetic", "kind_of_order_is_decided_in_this_method": false}, "notes_on_the_results": {"notes": ["Every transition is moved up by 1.33 eV, which makes the least direct gap 5.08 eV, as in HSE06. The band gap in HSE06 is 5.05 eV, and without phonons nothing is absorbed between the two.", "The transition across r²SCAN+rVV10's least direct gap, at Γ, is weak: its Kane energy 2|p|²/m is 0.03 eV, as a mean over polarisations. That is summed over the 2 transitions within about 0.03 eV of the lowest. The first transition at that point whose mean Kane energy is 1 eV or more lies 1.04 eV higher.", "Some polarisation reaches 1 per μm at 5.14 eV, and each has done so by 5.49 eV. But they don't all reach it at once until 5.70 eV.", "Up to 12 eV, the mean ε₂, smoothed by 0.1 eV, has peaks of 0.91 at 6.2 eV, 1.2 at 6.8 eV, 1.2 at 7.4 eV and 3.8 at 9.5 eV.", "The onsets share the error of HSE06's gap. In our tests on crystals other than halides to which it gave 4 to 6 eV, HSE06 missed 14 measured band gaps by 0.4 eV on average, nearly always too narrow, and 28 edges of absorption by as much, either way.", "The remaining notes are on the crystal's structure and ground state.", "The magnetic order is undecided, since the lowest states are too close to rank with confidence."]}, "run_times": {"this_property": ["HSE06 single point with band energies (68 atoms, 10 k-points, bands at 6 k-points, spin-polarised): 71 s on 32 vCPUs (AMD EPYC).", "r²SCAN+rVV10 single point with independent-particle optics (68 atoms, 60 k-points, 30-point k-mesh for the optics, 392 bands, k·p interpolation between the k-points, spin-polarised): 3.5 min on 16 vCPUs (AMD EPYC).", "r²SCAN+rVV10 single point with independent-particle optics (68 atoms, 60 k-points, 1 k-point for the optics, 152 empty bands, spin-polarised): 3.1 min on 16 vCPUs (AMD EPYC).", "Together these used 2.4 vCPU-hours."]}}